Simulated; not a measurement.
{"formula": "RbIF8", "space_group": "P4/nmm", "property": "relaxed structure and formation energy", "method": {"name": "r²SCAN", "program": "dft", "known_error": "On oxides and halides in our tests, it missed measured formation enthalpies by 0.07 eV per atom and volumes by 1% on average. Its competing phases and elements may have used any of our builds. Put on one zero, their energies agreed within 0.13 meV per atom in nine of ten, but about one magnetic run in fifty ended in another state."}, "notes": ["A learned potential took the relaxation's first steps, and DFT finished it. No distortion of lower symmetry was looked for, except any that an order of spins or orbitals brings, so the crystal may be unstable against one.", "The values with spin–orbit coupling rest on a further run, with no atom moved. All the others leave it out.", "The hull is built from a list of measured and predicted phases of these elements, in the same method. Most of those were relaxed by a learned potential and then loosely by DFT, which in a few left the potential's cell as it was.", "A label such as F1 counts that element's sites, in the structure's order.", "The formation energy is relative to bcc Rb, solid I₂ and F₂ molecules.", "Our list of phases has no other structure of this formula, so none was compared.", "The gap of a halide in r²SCAN is typically 25 to 35% too narrow, by our tests."], "structure": {"origin_choice": 2, "cell": {"a": 7.538, "c": 5.058}, "sites": [["Rb", "2a", 0.75, 0.25, 0], ["I", "2c", 0.25, 0.25, 0.3869], ["F", "8i", 0.25, 0.0356, 0.5878], ["F", "8j", 0.099, 0.099, 0.1788]], "relaxed_in": "r²SCAN", "before_relaxation": {"source": "a guess, made by putting other elements into another crystal's structure, and relaxing or resizing it with learned potentials", "space_group": "P4/nmm", "origin_choice": 2, "cell": {"a": 7.529, "c": 5.092}, "sites": [["Rb", "2a", 0.75, 0.25, 0], ["I", "2c", 0.25, 0.25, 0.3768], ["F", "8i", 0.25, 0.034, 0.5762], ["F", "8j", 0.098, 0.098, 0.169]]}}, "values": {"formation_energy_eV_per_atom": -1.797, "energy_above_hull_meV_per_atom": 0, "cohesive_energy_eV_per_atom": 2.7, "band_gap_eV": 2.46, "gap_is_direct": false, "least_direct_gap_eV": 2.49, "density_g_per_cm3": 4.21, "volume_Å3_per_atom": 14.37, "magnetic_order": "none", "formation_energy_with_spin_orbit_eV_per_atom": -1.787, "band_gap_with_spin_orbit_eV": 2.47, "least_direct_gap_with_spin_orbit_eV": 2.5, "dimensions_of_bonding": 3, "is_polar": false, "nearest_neighbours_Å": {"I–F": 1.91, "Rb–F": 3.0}, "neighbours": {"Rb": "12 F (4 at 3.00 and 8 at 3.01 Å)", "I": "8 F (4 at 1.91 and 4 at 1.92 Å) [IF₈ square antiprism]", "F1": "1 I at 1.91 Å and 1 Rb at 3.00 Å", "F2": "1 I at 1.92 Å and 2 Rb at 3.01 Å"}, "lowest_mixture_of_other_formulas": [{"formula": "IF7", "space_group": "Aea2", "share_of_atoms": 0.64, "formation_energy_eV_per_atom": -1.428, "structure_is_from": "the Materials Project"}, {"formula": "Rb3IF8", "space_group": "P6_3mc", "share_of_atoms": 0.24, "formation_energy_eV_per_atom": -2.378, "structure_is_by_analogy": true}, {"formula": "RbF2", "space_group": "I4/mmm", "share_of_atoms": 0.12, "formation_energy_eV_per_atom": -2.038, "structure_is_from": "Alexandria"}], "energy_above_that_mixture_meV_per_atom": -68}, "notes_on_the_results": {"notes": ["The relaxed crystal is itself among the listed phases, one built by analogy with a form of CsReF₈.", "No moments survive from a start with parallel spins.", "The band gap is indirect, from Z to Γ. The least direct gap lies at Γ."]}, "run_times": {"relaxation_and_ground_state": ["The learned potential PET-MAD, first guess at the structure, which DFT may not use (20 atoms): 10 s on 4 vCPUs (AMD EPYC).", "r²SCAN single point, 3 runs (20 atoms): from 11 s (128 k-points) to 22 s (45 k-points, spin-polarised) on 4 vCPUs, summing to 45 s.", "r²SCAN relaxation (20 atoms, 45 k-points, 6 steps): 18 s on 4 vCPUs (Intel Xeon).", "r²SCAN single point with band energies (20 atoms, 45 k-points, bands at 44 k-points): 15 s on 16 vCPUs (Intel Xeon).", "r²SCAN single point with band energies (20 atoms, 45 k-points, bands at 9 k-points): 7 s on 4 vCPUs (AMD EPYC).", "r²SCAN+SOC single point with band energies (20 atoms, 24 k-points, bands at 12 k-points): 18 s on 16 vCPUs (Intel Xeon).", "Together these used 14 vCPU-minutes."]}}